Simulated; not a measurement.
{"formula": "RbKPdAs", "space_group": "Ama2", "property": "orbital make-up of the electronic states", "method": {"name": "r²SCAN+rVV10, with Löwdin's projections of the states", "program": "our DFT code", "known_error": "In our tests on 61 crystals, our DFT code and VASP agreed within 0.05 eV on a centre and 1 point on a share nine times in ten, but another choice of orbitals often changes a share by 10 to 60% of itself, and typically moves a centre by 0.1 eV, or by 0.3 for an early metal's d and 0.7 for a metal's p."}, "notes": ["Our DFT code projects the states on free atoms' orbitals, made orthogonal by Löwdin's method, and our own script averages over energy, so counts and shares are approximate.", "A shell's centre is the mean energy of the middle 80% of its filled states, over all its element's atoms, and its marks are the means around their 10% and 90% points. Its count includes its share of the bonds, so a formally empty shell has one too.", "Energies are from the Fermi level, and states are counted down to −12 eV, or −17 for Rb 4p, K 3p, As 4s and As 4p. A shell may have gaps between its marks, so its centre is a mean and needn't be a level. Weight in a distant band can pull a mark far out, and the centre too.", "Densities of states are of both spins, and are converged to about 5%, except beside narrow peaks and in dips. Those at the Fermi level are averaged over about 0.1 eV, so beside a steep edge they take in its tail.", "The empty d shells of Rb and K aren't projected on, though those of Ca, Sr and Ba are. So the other atoms' figures take in part of that weight, and can read up to about a fifth higher than they would beside one of those three.", "The rest of the states lies in shells that aren't named, such as most elements' outer s, or in no orbital, as between the atoms. Most metals' empty p shells aren't projected on, so their neighbours' counts and shares take in part of that weight.", "These states are calculated without spin–orbit coupling, which would split Rb 4p.", "The remaining notes are on the crystal's structure and ground state.", "r²SCAN+rVV10 can give a metal moments that are too large, or that the real one lacks, and can choose the wrong order."], "caution": "The crystal's structure or ground state is in some doubt; see the notes after the results.", "values": {"filled_shells": {"Rb 4p": {"electrons_per_atom": 6.0, "centre_eV": -12.13, "lower_mark_eV": -12.4, "upper_mark_eV": -11.9}, "K 3p": {"electrons_per_atom": 6.0, "centre_eV": -14.99, "lower_mark_eV": -15.1, "upper_mark_eV": -14.9}, "Pd 4d": {"electrons_per_atom": 9.4, "centre_eV": -2.32, "lower_mark_eV": -3.6, "upper_mark_eV": -1.2}, "As 4s": {"electrons_per_atom": 1.7, "centre_eV": -10.07, "lower_mark_eV": -10.8, "upper_mark_eV": -7.6}, "As 4p": {"electrons_per_atom": 4.3, "centre_eV": -1.77, "lower_mark_eV": -3.8, "upper_mark_eV": -0.3}}, "states_at_the_fermi_level_per_eV_per_atom": 0.31, "mean_states_per_eV_per_atom_in_ranges_from_the_fermi_level": {"−1.5 to 0 eV": 0.66, "−0.3 to 0 eV": 0.45, "0 to 0.3 eV": 0.41, "0 to 1.5 eV": 0.17}, "shares_at_the_fermi_level_percent": {"As 4p": 56, "Pd 4d": 30, "the rest": 14}, "states_at_the_fermi_level_per_eV_per_atom_of_its_element": {"Pd 4d": 0.38, "As 4s": 0.001, "As 4p": 0.7}}, "structure": {"cell": {"a": 5.816, "b": 7.82, "c": 10.07}, "sites": [["Rb", "4b", 0.25, 0.1483, 0], ["K", "4b", 0.25, 0.1511, 0.3413], ["Pd", "4a", 0, 0, 0.6656], ["As", "4b", 0.25, 0.2492, 0.6718]], "relaxed_in": "r²SCAN+rVV10", "starting_structure": "a calculated one from the Open Quantum Materials Database"}, "ground_state": {"method": "r²SCAN+rVV10", "program": "our DFT code", "energy_above_hull_meV_per_atom": 5, "magnetic_order": "ferromagnetic", "kind_of_order_is_decided_in_this_method": false}, "notes_on_the_results": {"notes": ["Within 1.5 eV of the Fermi level the density of states, per eV and atom and averaged over about 0.1 eV, is highest (0.96) at −1.20 eV. It stays above half of that from −2.73 to −0.18 eV, which reaches beyond those 1.5 eV. Within 1.5 eV of the Fermi level it is lowest (0.000) at +1.35 eV.", "The remaining notes are on the crystal's structure and ground state.", "The magnetic order is undecided, since a rougher run with opposed spins, which are slight within the atomic spheres, ended near or below parallel spins and wasn't followed up."]}, "run_times": {"this_property": ["Our DFT code, r²SCAN+rVV10 single point with density of states (8 atoms, 6×6×6 k-mesh, 1,452-point k-mesh for the density of states, spin-polarised): 2.6 min on 16 vCPUs (Intel Xeon)."]}}